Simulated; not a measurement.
{"formula": "MgCrO4", "space_group": "C2/m", "property": "Seebeck coefficient against doping and temperature", "of": {"carriers": "electrons"}, "method": {"name": "Boltzmann equation at a constant relaxation time, on r²SCAN's bands with spin–orbit coupling", "program": "The DFT code and BoltzTraP2 26.3.1", "known_error": "In our only tests with gaps over 1 eV in r²SCAN, on three oxides and TiCoSb, whose gaps reach 2.2 eV, it fell short of all 14 measured coefficients, typically by a third."}, "notes": ["BoltzTraP2 interpolated the bands from 77 k-points that symmetry leaves distinct, and misses further points near the edges by about 2 meV.", "Each mass is that of one parabolic band with as many electrons and the same conductivity or Seebeck coefficient.", "The values without an axis are for grains of all orientations side by side. In so low a symmetry the axes are the conductivity's principal ones, which are found anew at each doping and temperature.", "While one sign of carrier conducts, the coefficient depends on how the relaxation time changes with energy, and not on its length. The second set of values has scattering in proportion to the density of states, which in doped crystals missed measurements by more, nearly always falling short, and sometimes had the wrong sign.", "Doping only moves the Fermi level in the static crystal's bands, which is crude at 10²¹ per cm³. Phonon drag and polarons are left out, and whether the crystal can be so doped or so heated isn't calculated.", "The remaining notes are on the crystal's structure and ground state.", "A real form can lie above another if it is made at high pressure or temperature. DFT can also misrank two forms, as r²SCAN puts rutile above anatase, and hcp Co above bcc.", "In a chromate or an alkali metal's vanadate, the gap in r²SCAN can be too wide, as four were by 15 to 23% in our tests."], "caution": "Some of these results are doubtful; see the notes after them.", "values": {"net_doping_per_cm3": [1e+18, 1e+19, 1e+20, 1e+21], "seebeck_coefficient_microvolt_per_K": {"300 K": [-738, -540, -343, -154], "600 K": [-797, -599, -400, -202], "900 K": [-832, -634, -435, -237]}, "seebeck_coefficient_with_scattering_by_density_of_states_microvolt_per_K": {"300 K": [-650, -452, -259, -100], "600 K": [-759, -560, -363, -174], "900 K": [-807, -609, -411, -215]}, "seebeck_coefficient_by_axis_microvolt_per_K": {"best conducting": {"300 K": [-745, -546, -349, -154], "600 K": [-786, -588, -389, -187], "900 K": [-812, -613, -415, -214]}, "second": {"300 K": [-715, -517, -321, -137], "600 K": [-806, -608, -410, -222], "900 K": [-850, -652, -454, -258]}, "third": {"300 K": [-744, -546, -351, -176], "600 K": [-822, -624, -426, -226], "900 K": [-864, -666, -468, -271]}}, "conductivity_over_relaxation_time_1e18_per_ohm_m_s": {"300 K": [0.0044, 0.044, 0.43, 3.7], "600 K": [0.0026, 0.026, 0.26, 2.4], "900 K": [0.0018, 0.018, 0.18, 1.7]}, "conductivity_over_relaxation_time_by_axis_1e18_per_ohm_m_s": {"best conducting": {"300 K": [0.008, 0.08, 0.79, 7.0], "600 K": [0.0047, 0.047, 0.47, 4.2], "900 K": [0.003, 0.03, 0.3, 2.7]}, "second": {"300 K": [0.0031, 0.03, 0.29, 2.3], "600 K": [0.0017, 0.017, 0.17, 1.5], "900 K": [0.0013, 0.013, 0.13, 1.2]}, "third": {"300 K": [0.0022, 0.022, 0.21, 1.8], "600 K": [0.0015, 0.015, 0.15, 1.4], "900 K": [0.0012, 0.012, 0.12, 1.1]}}, "fermi_level_above_the_conduction_band_bottom_eV": {"300 K": [-0.16, -0.1, -0.04, 0.03], "600 K": [-0.38, -0.26, -0.14, -0.02], "900 K": [-0.63, -0.45, -0.27, -0.08]}, "conductivity_mass_in_electron_masses": {"300 K": [6.4, 6.4, 6.5, 7.6], "600 K": [11, 11, 11, 12], "900 K": [15, 15, 16, 17]}, "seebeck_mass_in_electron_masses": {"300 K": [6.6, 6.6, 6.6, 6.3], "600 K": [5.3, 5.3, 5.2, 4.9], "900 K": [4.6, 4.6, 4.6, 4.4]}, "highest_power_factor_over_relaxation_time_1e10_W_per_m_K2_s": {"300 K": 9.1, "600 K": 9.7, "900 K": 9.5}, "doping_at_that_power_factor_per_cm3": {"300 K": 7e+20, "600 K": 1e+21, "900 K": 1e+21}, "seebeck_coefficient_at_that_power_factor_microvolt_per_K": {"300 K": -179, "600 K": -202, "900 K": -237}, "gap_of_these_bands_eV": 2.64}, "structure": {"cell": {"a": 9.92, "b": 9.125, "c": 6.743, "beta": 103.89}, "sites": [["Mg", "4g", 0, 0.1806, 0], ["Mg", "4i", 0.2043, 0, 0.3641], ["Cr", "4h", 0, 0.2551, 0.5], ["Cr", "4i", 0.2754, 0, 0.9108], ["O", "4i", 0.143, 0, 0.0373], ["O", "4i", 0.2135, 0, 0.6667], ["O", "8j", 0.0441, 0.1556, 0.3167], ["O", "8j", 0.133, 0.3533, 0.6038], ["O", "8j", 0.136, 0.3524, 0.0233]], "relaxed_in": "r²SCAN", "starting_structure": "a calculated one from the Materials Project"}, "ground_state": {"method": "r²SCAN", "program": "dft", "energy_above_hull_meV_per_atom": 14, "magnetic_order": "none"}, "notes_on_the_results": {"notes": ["The electrons are so heavy that they may hop rather than move in bands, which the calculation assumes.", "The bands have a gap of 2.64 eV, against a gap of 2.64 eV without spin–orbit coupling.", "Within 0.3 eV of their bottom, the conduction bands have minima at Γ (one valley), at the zone-boundary point k = (1, 0, −0.5) (one valley, 0.02 eV higher), at Γ (one valley, 0.07 eV higher), at the zone-boundary point k = (1, 0, 0) (one valley, 0.19 eV higher) and further off at other points. Here k is in the reciprocal axes of the conventional cell. Valleys with a barrier of under 15 meV between them count as one.", "The highest power factor is sought among the dopings of 10¹⁷ to 10²¹ per cm³ that give the coefficient the carriers' own sign, and leave the Fermi level within 0.5 eV of the gap. At 600 and 900 K it is still rising at one of those limits.", "The remaining notes are on the crystal's structure and ground state.", "The crystal lies 14 meV per atom above another structure of this formula, one from the Materials Project in space group Cmcm."]}, "run_times": {"this_property": ["r²SCAN+SOC single point with band energies, 2 runs (24 atoms, 36 k-points): 31 s (bands at 44 k-points) and 35 s (bands at 61 k-points) on 16 vCPUs (AMD EPYC).", "BoltzTraP2, band interpolation and Boltzmann transport (24 atoms, 20 bands, 77 irreducible k-points): 5 s on 4 vCPUs (AMD EPYC).", "BoltzTraP2, band interpolation and search for valleys (24 atoms, 20 bands, 77 irreducible k-points): 2 s on 4 vCPUs (AMD EPYC).", "Together these used 18 vCPU-minutes."]}}